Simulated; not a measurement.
{"formula": "Fe3Al13", "space_group": "R3c", "property": "pair of antisites", "of": {"defect": "Al and Fe on each other's sites", "charge": 0}, "method": {"name": "r²SCAN supercell, relaxed in a fixed cell", "program": "dft", "known_error": "It wasn't checked against measurement; in our tests larger cells changed it by up to 0.52 eV, and may change it by more where the two atoms aren't neighbours or leave their sites."}, "notes": ["Two nearby atoms of unlike elements, from among Al and Fe, were exchanged in a supercell of 64 atoms that repeats every 9.7 Å, and all atoms were relaxed in the fixed cell.", "An element's sites are numbered in the order in which the structure lists them.", "The remaining notes are on the crystal's structure and ground state.", "r²SCAN puts the magnetic metals Cr, Fe and Co too low in energy beside many of their compounds, so one that has been made can seem unstable, most of all where that element is among its competing phases."], "values": {"energy_to_exchange_two_nearby_atoms_eV": 0.99}, "structure": {"cell": {"a": 14.385, "c": 7.644}, "sites": [["Fe", "18b", 0.001, 0.1736, 0], ["Al", "6a", 0, 0, 0.4895], ["Al", "18b", 0.0012, 0.3611, 0.497], ["Al", "18b", 0.0317, 0.1818, 0.3317], ["Al", "18b", 0.1668, 0.3348, 0.0833], ["Al", "18b", 0.1743, 0.0292, 0.6693]], "relaxed_in": "r²SCAN", "starting_structure": "a calculated one from the Open Quantum Materials Database"}, "ground_state": {"method": "r²SCAN", "program": "dft", "energy_above_hull_meV_per_atom": 15, "magnetic_order": "none"}, "notes_on_the_results": {"notes": ["The cheapest pair is Al2–Fe (2.49 Å), whose exchange takes 0.99 eV.", "The mean distance to the atoms that were nearest to each site goes from 2.65 to 2.62 Å with Fe on Al2's site (9 Al and 1 Fe, which end at 2.44 to 2.90 Å) and from 2.49 to 2.58 Å with Al on Fe's site (8 Al and 1 Fe, which end at 2.46 to 2.69 Å). The distances that shorten by 0.4 Å or more, to under 3.6 Å, are 1 Al–Fe from 3.20 to 2.78 Å, 1 Al–Al from 3.82 to 3.08 Å and 2 Al–Al from 3.92 to 3.44 Å.", "One Al lies 6.6 Å away, about as far as the supercell reaches, yet its bond to one Al, which is 5.9 Å from the defect, goes from 2.87 to 2.98 Å. So the distortion may be that of the defect and its copies together, and a lone one's may differ. A learned potential (PET-OMat) gave DFT its first guesses, and found no other low minimum by pushing the atoms around this pair, leaving aside any in which it goes back. Also relaxed: Al3–Fe (2.45 Å), 0.67 eV higher; Al5–Fe (2.46 Å), 0.67 eV higher; Al3–Fe (2.57 Å), 1.02 eV higher; Al5–Fe (2.56 Å), 1.02 eV higher; Al4–Fe (2.44 Å), 1.10 eV higher. That comparison is only on the relaxation's coarser k-points. A further pair was relaxed only with that potential, which puts Al1–Fe (2.49 Å) higher, though it can misrank them."]}, "run_times": {"this_property": ["The learned potential PET-OMat, relaxations of a supercell with an antisite pair (64 atoms, 7 defect positions): 43 s on 16 vCPUs (AMD EPYC).", "r²SCAN relaxation in a fixed cell, 10 runs (64 atoms, 3×3×3 k-mesh): from 27 s (5 steps) to 2.8 min (spin-polarised, 4 steps) on 16 vCPUs, summing to 14 min.", "r²SCAN relaxation in a fixed cell, 2 runs (64 atoms, 3×3×3 k-mesh): 5 s (5 steps) and 9 s (spin-polarised, 4 steps) on one H100 GPU.", "r²SCAN single point, 6 runs (64 atoms): from 97 s to 2.5 min (both of those: 3×3×3 k-mesh, spin-polarised) on 16 vCPUs, summing to 12 min.", "r²SCAN single point, 2 runs (32 atoms): 31 s (54 k-points) and 1.7 min (320 k-points) on 4 vCPUs (Intel Xeon).", "r²SCAN single point, 2 runs (64 atoms): 7 s (3×3×3 k-mesh, spin-polarised) and 7 s (160 k-points) on one H100 GPU.", "Together these used 7.2 vCPU-hours and 28 s of an H100.", "Its runs, timed or not, include those on the perfect crystal."]}}